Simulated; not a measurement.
{"formula": "Bi2WO6", "space_group": "Pca2_1", "property": "a calculation that gave no result", "of": "the gap in a hybrid that is tuned to an exact condition in this crystal", "method": {"name": "an optimally tuned hybrid, starting from the crystal as relaxed in r²SCAN", "program": "Our DFT code; Quantum ESPRESSO 7.5 and the patched development version 8.0dev_s227 for the tuning; Wannier90 4.0.3", "in_general": "It is a PBE-based variant of Wing et al.'s hybrid (arXiv:2012.03278). Exact exchange has a share 1/ε∞ at long range. At short range it is tuned until removing an electron from a valence Wannier function costs its level's depth. Elements beyond Ni bring spin–orbit coupling. On 16 simple solids' measured cells, ours missed measured gaps by 0.13 eV on average, 0.4 at worst, allowing for omitted zero-point motion. Quantum ESPRESSO gives the energies, Wannier90 the function, pydefect the images' term and our DFT code the bands. Our own scripts find the share and the function's level and spread, and take spin–orbit coupling and off-mesh edges from a simpler hybrid."}, "notes": ["Its times may leave out other runs that it had begun."], "structure": {"cell": {"a": 5.48, "b": 16.569, "c": 5.5}, "sites": [["Bi", "4a", 0.0228, 0.0768, 0], ["Bi", "4a", 0.0242, 0.5768, 0.4917], ["W", "4a", -0.0042, 0.7503, 0.0297], ["O", "4a", 0.0701, 0.1422, 0.6092], ["O", "4a", 0.0755, 0.643, 0.0977], ["O", "4a", 0.2149, 0.7694, 0.7952], ["O", "4a", 0.2283, 0.2688, 0.8498], ["O", "4a", 0.2356, 1.0003, 0.2863], ["O", "4a", 0.2352, 0.5005, 0.7766]], "relaxed_in": "r²SCAN", "starting_structure": "a measured one from the Crystallography Open Database"}, "notes_on_the_results": {"notes": ["The electrons did not reach self-consistency in the tuning's supercell."]}, "run_times": {"this_calculation": ["Our DFT code, r²SCAN DFPT permittivity and Born charges with their ground state (36 atoms, 32 k-points, further k-points of its own for the field's response): 5 s on one H100 GPU."]}}